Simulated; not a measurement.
{"formula": "Zr2TiZn6", "space_group": "P6/mmm", "property": "magnetic moments under pressure", "method": {"name": "r²SCAN, from cells of slightly less and more volume with the shape and atoms relaxed, at 0 K", "program": "dft", "known_error": "In our tests of r²SCAN on three strongly magnetic metals, the net moment's fall with pressure was within 12% of the measured one in two of them, but three times too small in YFe₂, and in 29 crystals whose d ln m/d ln V was 1 or more, another meta-GGA found no magnetic order in half, and typically differed by a factor of two in the rest."}, "notes": ["The remaining notes are on the crystal's structure and ground state.", "r²SCAN can give a metal moments that are too large, or that the real one lacks, and can choose the wrong order."], "values": {"log_moment_slope_with_log_volume": 3.36, "hydrostatic_bulk_modulus_GPa": 109}, "structure": {"cell": {"a": 7.414, "c": 3.096}, "sites": [["Zr", "2c", "1/3", "2/3", 0], ["Ti", "1a", 0, 0, 0], ["Zn", "6k", 0.3292, 0, 0.5]], "relaxed_in": "r²SCAN", "starting_structure": "a calculated one from the Alexandria database"}, "ground_state": {"method": "r²SCAN", "program": "dft", "energy_above_hull_meV_per_atom": 61, "magnetic_order": "antiferromagnetic"}, "notes_on_the_results": {"notes": ["With 2% less and more volume (steps of 0.02 in ln V), and the shape and atoms relaxed, in the same magnetic order, the pressure changes by +2.27 and −2.09 GPa, which is a bulk modulus of 109 GPa. Each 1% of volume changes a by 0.26% and c by 0.48%.", "The integral of the spin density's size, which is 0.14 μB per atom, changes by −7.02% when squeezed and by +6.40% when stretched, so d ln m/d ln V is 3.36."]}, "run_times": {"this_property": ["r²SCAN relaxation in a fixed cell, 6 runs (18 atoms, 300 k-points, spin-polarised): from 56 s (1 step) to 91 s (3 steps) on 16 vCPUs (AMD EPYC), summing to 7.4 min."]}}